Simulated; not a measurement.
{"formula": "Fe3Co2", "space_group": "R-3m", "property": "electric field gradients and quadrupole couplings", "method": {"name": "r²SCAN", "program": "dft", "known_error": "In our tests on 74 crystals, none a known magnet or with a U, 83 quadrupole couplings lay typically 10% from the measured ones, but small ones can be far off, and in four salts with nearly degenerate d orbitals Fe's Mössbauer splittings were mostly 1.6 to 3 times too large."}, "notes": ["The gradients are for atoms at rest. Vzz is the tensor's principal value of largest size. A coupling is the size of eQVzz/h, for the isotope's tabulated quadrupole moment Q (Stone, IAEA, INDC(NDS)-0833, 2021). A site's number counts its element's sites in the structure's order.", "The gradients are those of the magnetic state, whose order, uneven filling of the orbitals or slight distortion can give a site a gradient or an asymmetry that the structure's symmetry forbids. Where it makes a site's atoms differ, the largest is given. An NQR line leaves out the hyperfine field of that order, which would split it.", "The remaining notes are on the crystal's structure and ground state.", "r²SCAN puts the magnetic metals Cr, Fe and Co too low in energy beside many of their compounds, so one that has been made can seem unstable, most of all where that element is among its competing phases.", "r²SCAN can give a metal moments that are too large, or that the real one lacks, and can choose the wrong order."], "caution": "Some of these results are doubtful; see the notes after them.", "values": {"sites": {"Fe1": {"Vzz_1e21_V_per_m2": -1.56, "asymmetry": 0.0}, "Fe2": {"Vzz_1e21_V_per_m2": -0.14, "asymmetry": 0.0}, "Co": {"Vzz_1e21_V_per_m2": 0.9, "asymmetry": 0.0, "Vzz_axis": "along c (along its bonds to Co and Fe)", "isotope": "59Co", "quadrupole_coupling_size_MHz": 9.17, "highest_NQR_line_MHz": 1.96}}}, "structure": {"cell": {"a": 4.015, "c": 12.312}, "sites": [["Fe", "3a", 0, 0, 0], ["Fe", "6c", 0, 0, 0.2031], ["Co", "6c", 0, 0, 0.4005]], "relaxed_in": "r²SCAN", "starting_structure": "a calculated one from the Alexandria database"}, "ground_state": {"method": "r²SCAN", "program": "dft", "energy_above_hull_meV_per_atom": 33, "magnetic_order": "ferromagnetic"}, "notes_on_the_results": {"notes": ["By Löwdin's projections, Co's d orbitals hold 7.75 electrons, and dxy + dx²−y² − (dxz + dyz)/2 − dz² is +0.03, with z along the axis of Vzz. These counts move charge from anions to cations, so they compare only between sites with like neighbours, and to about 0.03 electron. A positive imbalance makes Vzz more positive, but uneven p orbitals, which aren't counted, often outweigh it.", "At Fe1 and Fe2, a coarser mesh of k-points may change the gradient by up to a quarter, or by 0.04 × 10²¹ V/m² where it is small.", "The remaining notes are on the crystal's structure and ground state.", "Another structure of this formula, one from Alexandria in space group I4/mmm, lies 30 meV per atom below the crystal."]}, "run_times": {"this_property": ["r²SCAN single point with electric field gradients, 2 runs (5 atoms, spin-polarised): 27 s (3,584 k-points) and 42 s (6,400 k-points) on 16 vCPUs (AMD EPYC).", "r²SCAN single point (5 atoms, 1,600 k-points, spin-polarised): 40 s on 4 vCPUs (AMD EPYC).", "Together these used 21 vCPU-minutes."]}}